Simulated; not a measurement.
{"formula": "Pd5SbAs", "space_group": "P4/mmm", "property": "optical response and colour of a metal", "method": {"name": "r²SCAN", "program": "dft", "known_error": "In our tests on 21 metals, its reflectance near 633 nm missed the measured one by 4 percentage points in the median, but by 19 to 28 in copper, TiN and AuAl₂, and in an earlier test by 38 in VN."}, "notes": ["The spectrum is that of independent particles, without local fields or spin–orbit coupling. The free electrons' damping isn't calculated, but taken as 0.1 eV. The transitions between bands are smeared by 0.1 eV, and their lifetimes, which would smooth peaks and dips, are left out.", "A reflectance is a flat surface's at normal incidence, and the colour is that of its mirror reflection in daylight. They and ε are means over polarisations. The film is free-standing and has that mean ε, and the sunlight is AM1.5G. The sphere is far smaller than the wavelength, and a value for a range is a mean over photon energy.", "The lowest plasmon is taken as the first energy at which ε₁ rises through zero with an ε₂ under 2, or under 5 if that zero is sharp. The strongest peak of energy loss can lie far higher. Over 8 eV ε₁ often grazes zero, so the plasmon can be many eV wide, and another zero could have counted. Its energy hasn't been tested against measurement."], "caution": "The crystal's structure or ground state is in some doubt; see the notes after the results.", "structure": {"cell": {"a": 4.043, "c": 7.035}, "sites": [["Pd", "1a", 0, 0, 0], ["Pd", "4i", 0, 0.5, 0.2893], ["Sb", "1c", 0.5, 0.5, 0], ["As", "1b", 0, 0, 0.5]], "relaxed_in": "r²SCAN", "starting_structure": "a calculated one from the Alexandria database"}, "values": {"unscreened_plasma_energy_of_free_electrons_eV": 4.77, "least_unscreened_plasma_energy_over_polarisations_eV": 4.62, "polarisation_of_plasmon_and_onset": "none, as they are those of the mean ε", "lowest_plasmon_eV": 19.16, "interband_onset_eV": null, "reflectance_percent": {"450 nm": 47, "550 nm": 55, "633 nm": 57, "650 nm": 57}, "permittivity_at_633_nm": {"ε1": -2.8, "ε2": 21}, "interband_ε2": {"0.5 eV": 48, "0.75 eV": 26, "1 eV": 23, "1.25 eV": 21, "1.5 eV": 21, "2 eV": 20, "3 eV": 12, "5 eV": 6.3}, "plasmonic_quality_−ε1/ε2_at_633_nm": 0.13, "colour_CIELAB": {"L*": 79, "a*": 0, "b*": 7, "C*": 7}, "sunlight_absorbed_by_an_opaque_piece_percent": 41, "daylight_through_a_10_nm_film_percent": 26, "width_of_hyperbolic_range_eV": 0.0, "absorption_of_a_small_sphere_in_water_um2_per_um3": {"400 to 700 nm": 18, "700 to 1350 nm": 6.3}, "mean_interband_ε2_from_800_to_2500_nm": 26}, "ground_state": {"method": "r²SCAN", "program": "dft", "energy_above_hull_meV_per_atom": 13, "magnetic_order": "none"}, "notes_on_the_results": {"notes": ["The free electrons' plasma energy is 4.77 eV (4.8 across c and 4.6 along c). The mean ε₁ first rises through zero at 4.44 eV, but with an ε₂ of 6.9 that is too damped to count as a plasmon. The lowest zero that is sharp, or has little loss, is the plasmon at 19.16 eV.", "The mean ε₂ of the transitions between bands is already over 1 at 0.3 eV, the lowest energy that is looked at, so no onset is given. A clear window, in which it stays under 1 just above the plasmon, is looked for only where the plasmon lies under 5 eV.", "At 633 nm, depending on the polarisation, it reflects 58% across c and 55% along c, a contrast of 3 points.", "The absorption of a small sphere of it in water has no strong, clear peak between 0.5 and 5 eV, but rises to 66 μm² per μm³ by 5 eV. The sphere's plasmon needs ε₁ near −3.5 and a small ε₂.", "From 5.72 eV to 7.00 eV, ε₁ is negative for one polarisation and positive for another, and that is the widest of several such stretches. But to count as hyperbolic it has to be larger in size than ε₂ in both, and no such range is 0.05 eV wide. Within that stretch it comes nearest at 6.53 eV, where ε is 0.86 + 5.9i across c and −0.92 + 6.2i along c.", "The remaining notes are on the crystal's structure and ground state.", "Learned potentials relaxed some other structures of this formula and put them higher, and DFT didn't calculate them, so one may still be lower."]}, "run_times": {"this_property": ["r²SCAN single point with independent-particle optics (7 atoms, 486 k-points, 123 bands, k·p interpolation between the k-points): 93 s on 4 vCPUs (AMD EPYC)."]}}